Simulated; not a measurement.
{"series": "CH3NHC* → CH3NC* + H*, on the clean faces of conductors", "what_changes": "the face", "about": "These values are gathered from the members' own records, and the series may have further members that aren't given here. A pair of members is compared in the methods that have both. The methods disagree on it if two put it in opposite orders, each by more than any stated margin, and it's otherwise too close to tell if one is within that margin. Signs are counted likewise. A percentage is null where the mean size is within the margin. Agreement between methods doesn't show that they're right.", "quantities": [{"quantity": "the reaction's energy, in eV", "methods_and_checks": ["Plane-wave PAW DFT. rev-vdW-DF2 made the structures and vibrations, from starts that learned potentials proposed, and r²SCAN+rVV10, optB88-vdW and RPBE are single points on those structures. optB88-vdW is close kin to rev-vdW-DF2, so their agreement shows little, and RPBE has no dispersion, so it binds large fragments too weakly. A star marks what is adsorbed. Each fragment is alone in its cell on a clean face, where a film that grows is crowded and rough. Energies are electronic, with no zero-point energy unless they say so. Against 9 binding energies of H, O and small molecules on Ru, Rh and Ir, derived from measurements, the mean absolute error was 0.33 eV (29% of the mean size) in rev-vdW-DF2, 0.49 (43%) in r²SCAN+rVV10, 0.33 (29%) in optB88-vdW and 0.29 (25%) in RPBE. In rev-vdW-DF2, all of them were too strong. RPBE's error is mostly that of NH₃ and two alkanes, which it binds too weakly or not at all. In rev-vdW-DF2, 7 differences between them of over 0.2 eV (0.61 on average) were 25% off, and 100% had the right sign. So rev-vdW-DF2 missed our pass mark (0.2 eV and 25%, with differences under 50% off and 85% right in sign). Trends between faces are barely tested. No measured case had a halogen, a precursor or a large ligand, or was on Mo or a compound."], "members": [{"member": "Co(0001)", "rev-vdW-DF2": 0.12, "r²SCAN+rVV10": -0.02, "optB88-vdW": 0.11, "RPBE": 0.09}, {"member": "CoAl(110)", "rev-vdW-DF2": -0.1, "r²SCAN+rVV10": -0.21, "optB88-vdW": -0.07, "RPBE": 0.03}, {"member": "Cu(111)", "rev-vdW-DF2": -0.03, "r²SCAN+rVV10": -0.1, "optB88-vdW": -0.03, "RPBE": -0.05}, {"member": "Ir(111)", "rev-vdW-DF2": 0.41, "r²SCAN+rVV10": 0.37, "optB88-vdW": 0.33, "RPBE": 0.17}, {"member": "MnP-type RhSi(011)", "rev-vdW-DF2": -0.08, "r²SCAN+rVV10": -0.01, "optB88-vdW": -0.15, "RPBE": -0.04}, {"member": "Mo(110)", "rev-vdW-DF2": -0.69, "r²SCAN+rVV10": -0.79, "optB88-vdW": -0.66, "RPBE": -0.54}, {"member": "Ni(111)", "rev-vdW-DF2": 0.06, "r²SCAN+rVV10": 0.04, "optB88-vdW": 0.06, "RPBE": 0.06}, {"member": "Rh(111)", "rev-vdW-DF2": 0.33, "r²SCAN+rVV10": 0.31, "optB88-vdW": 0.33, "RPBE": 0.31}, {"member": "Ru(0001)", "rev-vdW-DF2": 0.15, "r²SCAN+rVV10": 0.13, "optB88-vdW": 0.16, "RPBE": 0.15}, {"member": "W(110)", "rev-vdW-DF2": -0.62, "r²SCAN+rVV10": -0.82, "optB88-vdW": -0.56, "RPBE": -0.52}, {"member": "δ-Ni₂Si(100)", "rev-vdW-DF2": -0.24, "r²SCAN+rVV10": -0.22, "optB88-vdW": -0.29, "RPBE": -0.42}], "agreement": {"margin": 0.05, "all methods but RPBE": {"on_each_member's_sign": {"agree": 7, "disagree": 0, "too_close_to_tell": 4}, "on_each_pair's_order": {"agree": 45, "disagree": 3, "too_close_to_tell": 7}}, "all methods": {"on_each_member's_sign": {"agree": 6, "disagree": 0, "too_close_to_tell": 5}, "on_each_pair's_order": {"agree": 43, "disagree": 5, "too_close_to_tell": 7}}, "r²SCAN+rVV10 against rev-vdW-DF2": {"on_each_member's_sign": {"agree": 7, "disagree": 0, "too_close_to_tell": 4}, "on_each_pair's_order": {"agree": 47, "disagree": 1, "too_close_to_tell": 7}, "mean_difference": -0.0573, "mean_absolute_difference_as_percent_of_the_mean_size": 28.6, "mean_absolute_difference_in_changes_between_members_as_percent_of_their_mean_size": 22.4}, "optB88-vdW against rev-vdW-DF2": {"on_each_member's_sign": {"agree": 10, "disagree": 0, "too_close_to_tell": 1}, "on_each_pair's_order": {"agree": 49, "disagree": 0, "too_close_to_tell": 6}, "mean_difference": -0.00727, "mean_absolute_difference_as_percent_of_the_mean_size": 12.0, "mean_absolute_difference_in_changes_between_members_as_percent_of_their_mean_size": 12.5}, "RPBE against rev-vdW-DF2": {"on_each_member's_sign": {"agree": 8, "disagree": 0, "too_close_to_tell": 3}, "on_each_pair's_order": {"agree": 46, "disagree": 2, "too_close_to_tell": 7}, "mean_difference": -0.00636, "mean_absolute_difference_as_percent_of_the_mean_size": 32.2, "mean_absolute_difference_in_changes_between_members_as_percent_of_their_mean_size": 33.7}}}, {"quantity": "the barrier, as the rise from the reactants to the highest of them, the top and the products, in eV", "methods_and_checks": ["Plane-wave PAW DFT. rev-vdW-DF2 made the structures and vibrations, from starts that learned potentials proposed, and r²SCAN+rVV10, optB88-vdW and RPBE are single points on those structures. optB88-vdW is close kin to rev-vdW-DF2, so their agreement shows little, and RPBE has no dispersion, so it binds large fragments too weakly. A star marks what is adsorbed. Each fragment is alone in its cell on a clean face, where a film that grows is crowded and rough. Energies are electronic, with no zero-point energy unless they say so. Against 15 barriers of small molecules on Ru, Rh, Ir and NiAl, derived from measurements (three are those of functionals that match molecular beams, one of them RPBE), the mean absolute error was 0.41 eV (46% of the mean size) in rev-vdW-DF2, 0.50 (55%) in r²SCAN+rVV10, 0.35 (39%) in optB88-vdW and 0.16 (18%) in RPBE. On average rev-vdW-DF2 put the 7 from the gas 0.56 eV (77%) too low, the 5 splittings on the surface 0.29 eV (31%) too low and the 3 recombinations 0.28 eV (22%) too high. In rev-vdW-DF2, 29 differences between them of over 0.2 eV (0.87 on average) were 58% off, and 86% had the right sign. So rev-vdW-DF2 missed our pass mark (0.2 eV and 25%, with differences under 50% off and 85% right in sign). RPBE met it. Trends between faces are barely tested. No measured case had a halogen, a precursor or a large ligand, or was on Mo or a silicide."], "members": [{"member": "Co(0001)", "rev-vdW-DF2": 1.15, "r²SCAN+rVV10": 1.14, "optB88-vdW": 1.21, "RPBE": 1.34}, {"member": "CoAl(110)", "rev-vdW-DF2": 1.36, "r²SCAN+rVV10": 1.34, "optB88-vdW": 1.4, "RPBE": 1.5}, {"member": "Cu(111)", "rev-vdW-DF2": 1.43, "r²SCAN+rVV10": 1.43, "optB88-vdW": 1.47, "RPBE": 1.6}, {"member": "Ir(111)", "rev-vdW-DF2": 1.28, "r²SCAN+rVV10": 1.29, "optB88-vdW": 1.35, "RPBE": 1.46}, {"member": "MnP-type RhSi(011)", "rev-vdW-DF2": 1.02, "r²SCAN+rVV10": 1.11, "optB88-vdW": 1.05, "RPBE": 1.07}, {"member": "Mo(110)", "rev-vdW-DF2": 1.02, "r²SCAN+rVV10": 1.04, "optB88-vdW": 1.07, "RPBE": 1.07}, {"member": "Ni(111)", "rev-vdW-DF2": 1.3, "r²SCAN+rVV10": 1.26, "optB88-vdW": 1.35, "RPBE": 1.47}, {"member": "Rh(111)", "rev-vdW-DF2": 1.29, "r²SCAN+rVV10": 1.32, "optB88-vdW": 1.34, "RPBE": 1.45}, {"member": "Ru(0001)", "rev-vdW-DF2": 1.15, "r²SCAN+rVV10": 1.2, "optB88-vdW": 1.19, "RPBE": 1.17}, {"member": "W(110)", "rev-vdW-DF2": 1.1, "r²SCAN+rVV10": 1.14, "optB88-vdW": 1.14, "RPBE": 1.07}, {"member": "δ-Ni₂Si(100)", "rev-vdW-DF2": 1.07, "r²SCAN+rVV10": 1.17, "optB88-vdW": 1.05, "RPBE": 0.91}], "agreement": {"margin": 0.05, "all methods but RPBE": {"on_each_member's_sign": {"agree": 11, "disagree": 0}, "on_each_pair's_order": {"agree": 38, "disagree": 0, "too_close_to_tell": 17}}, "all methods": {"on_each_member's_sign": {"agree": 11, "disagree": 0}, "on_each_pair's_order": {"agree": 37, "disagree": 3, "too_close_to_tell": 15}}, "r²SCAN+rVV10 against rev-vdW-DF2": {"on_each_member's_sign": {"agree": 11, "disagree": 0}, "on_each_pair's_order": {"agree": 39, "disagree": 0, "too_close_to_tell": 16}, "mean_difference": 0.0245, "mean_absolute_difference_as_percent_of_the_mean_size": 3.1, "mean_absolute_difference_in_changes_between_members_as_percent_of_their_mean_size": 30.8}, "optB88-vdW against rev-vdW-DF2": {"on_each_member's_sign": {"agree": 11, "disagree": 0}, "on_each_pair's_order": {"agree": 43, "disagree": 0, "too_close_to_tell": 12}, "mean_difference": 0.0409, "mean_absolute_difference_as_percent_of_the_mean_size": 3.7, "mean_absolute_difference_in_changes_between_members_as_percent_of_their_mean_size": 13.7}, "RPBE against rev-vdW-DF2": {"on_each_member's_sign": {"agree": 11, "disagree": 0}, "on_each_pair's_order": {"agree": 40, "disagree": 0, "too_close_to_tell": 15}, "mean_difference": 0.0855, "mean_absolute_difference_as_percent_of_the_mean_size": 10.0, "mean_absolute_difference_in_changes_between_members_as_percent_of_their_mean_size": 73.5}}}]}